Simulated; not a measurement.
{"formula": "FeGeOS", "space_group": "Pca2_1", "property": "relaxed structure and formation energy", "method": {"name": "r²SCAN", "program": "dft", "known_error": "On compounds other than oxides and halides in our tests, it missed measured formation enthalpies by 0.06 eV per atom and volumes by 1.6% on average. Its competing phases and elements may have used any of our builds. Put on one zero, their energies agreed within 0.13 meV per atom in nine of ten, but about one magnetic run in fifty ended in another state."}, "notes": ["The hull is built from a list of measured and predicted phases of these elements, in the same method. Most of those were relaxed by a learned potential and then loosely by DFT, which in a few left the potential's cell as it was.", "In our tests the cohesive energies of 22 transition metals missed by 0.4 eV per atom on average, and a compound carries its elements' errors in proportion.", "Its gap is called direct or indirect in the zone of the magnetic cell, which is twice as large as the crystal's primitive cell and folds its bands.", "r²SCAN can choose the wrong magnetic order, or give one to a crystal that really has none."], "caution": "Some of these results are doubtful; see the notes after them.", "structure": {"cell": {"a": 7.645, "b": 6.8, "c": 5.331}, "sites": [["Fe", "4a", 0.0912, 0.1419, 0], ["Ge", "4a", 0.1106, 0.6209, 0.1099], ["O", "4a", 0.032, 0.4106, 0.9079], ["S", "4a", 0.097, 0.1292, 0.4456]], "relaxed_in": "r²SCAN", "before_relaxation": {"source": "a calculated one from the Open Quantum Materials Database", "space_group": "Pca2_1", "cell": {"a": 7.435, "b": 6.99, "c": 5.5}, "sites": [["Fe", "4a", 0.0811, 0.1532, 0], ["Ge", "4a", 0.1154, 0.62, 0.0864], ["O", "4a", 0.0315, 0.416, 0.8852], ["S", "4a", 0.0936, 0.1309, 0.4368]]}}, "values": {"formation_energy_eV_per_atom": -0.753, "energy_above_hull_meV_per_atom": 203, "cohesive_energy_eV_per_atom": 4.34, "band_gap_eV": 0.82, "gap_is_direct": false, "least_direct_gap_eV": 0.89, "density_g_per_cm3": 4.23, "volume_Å3_per_atom": 17.32, "magnetic_order": "antiferromagnetic", "kind_of_order_is_decided_in_this_method": true, "net_moment_μB_per_formula_unit": 0.0, "dimensions_of_bonding": 3, "is_polar": true, "nearest_neighbours_Å": {"Ge–O": 1.89, "Fe–O": 1.95, "Fe–S": 2.36}, "neighbours": {"Fe": "1 O at 1.95 Å and 4 S (3 at 2.36 to 2.40 and 1 at 2.96 Å) [distorted FeOS₄ trigonal bipyramid]", "Ge": "2 O at 1.89 and 1.94 Å (102° apart) and 1 S at 2.48 Å [GeO₂S trigonal pyramid]", "O": "2 Ge at 1.89 and 1.94 Å and 1 Fe at 1.95 Å", "S": "4 Fe (3 at 2.36 to 2.40 and 1 at 2.96 Å) and 1 Ge at 2.48 Å"}, "shortest_distances_of_other_pairs_Å": {"Fe–Ge": 3.05, "Ge–Ge": 3.41, "Fe–Fe": 3.57}, "lowest_mixture_of_other_formulas": [{"formula": "FeS", "space_group": "P4/nmm", "share_of_atoms": 0.5, "formation_energy_eV_per_atom": -0.55, "structure_is_from": "the Materials Project"}, {"formula": "GeO2", "space_group": "P4_2/mnm", "share_of_atoms": 0.375, "formation_energy_eV_per_atom": -1.818, "structure_is_from": "the Materials Project"}, {"formula": "Ge", "share_of_atoms": 0.125}], "energy_above_that_mixture_meV_per_atom": 203}, "notes_on_the_results": {"notes": ["DFT reaches this structure both by itself and after a learned potential has taken the relaxation's first steps. No distortion of lower symmetry was looked for, except any that an order of spins or orbitals brings, so the crystal may be unstable against one.", "Through its 1 O and 4 S, Fe shares edges with 4 Fe and 1 Ge, and corners with 4 Fe (Fe–S–Fe 128 to 176°) and 4 Ge. Through its 2 O and 1 S, Ge shares an edge with 1 Fe, and corners with 4 Fe and 2 Ge (Ge–O–Ge 137°).", "The formation energy is relative to ferromagnetic bcc Fe, diamond Ge, O₂ molecules and orthorhombic S₈.", "Another structure of this formula, one from OQMD in space group P2_12_12_1, lies 35 meV per atom below the crystal. That structure has a formation energy of −0.789 eV per atom and 17.9 Å³ per atom, and is listed with 16 atoms in its primitive cell. On its own mesh of k-points, that structure's gap is 0.8 eV in r²SCAN (a full calculation may find another magnetic order, and a gap that differs by about 1 eV).", "In its magnetic order, a distortion shifts atoms by up to 0.01 Å, which is averaged out in the structure that is given.", "Without a U, the gap in r²SCAN of a compound with moments on an open d shell can be several times too narrow."]}, "run_times": {"relaxation_and_ground_state": ["The learned potential PET-OMat, first guess at the structure, which DFT may not use (16 atoms): 15 s on 4 vCPUs (AMD EPYC).", "r²SCAN single point, 9 runs (16 atoms): from 22 s (48 k-points, light settings) to 83 s (36 k-points, spin-polarised) on 4 vCPUs, summing to 8.0 min.", "r²SCAN single point, 16 runs (spin-polarised): from 10 s (32 atoms, 24 k-points, light settings) to 80 s (16 atoms, 192 k-points) on 16 vCPUs, summing to 6.6 min.", "r²SCAN relaxation, 3 runs (spin-polarised): from 18 s (16 atoms, 36 k-points, 5 steps) to 48 s (32 atoms, 36 k-points, 7 steps) on 16 vCPUs (AMD EPYC), summing to 1.9 min.", "r²SCAN single point with band energies, 3 runs (32 atoms, 72 k-points, spin-polarised): from 70 s (bands at 11 k-points) to 81 s (bands at 68 k-points) on 16 vCPUs, summing to 3.7 min.", "Together these used 3.8 vCPU-hours."]}}